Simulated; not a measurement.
{"formula": "Rb3W2Cl9", "space_group": "P6_3/mmc", "property": "band gap and magnetic moments under pressure", "method": {"name": "r²SCAN+U+rVV10 (U = 3 eV on W), from cells of slightly less and more volume with the shape and atoms relaxed, at 0 K", "program": "dft", "known_error": "In our tests of r²SCAN on nine mostly stiff crystals without moments, the gap's dE/d ln V was on average 1.0 eV from the measured one and its dE/dP 7 meV per GPa, though a soft crystal's error per GPa can be many times that, and those tests say nothing of a magnet's slopes."}, "notes": ["The slopes leave out spin–orbit coupling, which can change them.", "The remaining notes are on the crystal's structure and ground state.", "The magnetic orders were compared without spin–orbit coupling, which is strong on W, and can change which is lowest.", "r²SCAN+U+rVV10 can choose the wrong magnetic order, or give one to a crystal that really has none."], "caution": "Some of these results are doubtful; see the notes after them.", "values": {"gap_slope_with_pressure_meV_per_GPa": -141, "gap_slope_with_log_volume_eV": 2.56, "least_direct_gap_slope_with_log_volume_eV": null, "log_moment_slope_with_log_volume": 0.23, "hydrostatic_bulk_modulus_GPa": 18.2}, "structure": {"cell": {"a": 7.056, "c": 17.546}, "sites": [["Rb", "2b", 0, 0, 0.25], ["Rb", "4f", "1/3", "2/3", 0.0697], ["W", "4f", "1/3", "2/3", 0.6651], ["Cl", "6h", 0.4993, 0.9986, 0.25], ["Cl", "12k", 0.1698, 0.3396, 0.5888]], "relaxed_in": "r²SCAN+U+rVV10 (U = 3 eV on W)", "starting_structure": "a calculated one from the Materials Cloud three-dimensional crystals database, as copied in the data set Massive Atomic Diversity"}, "ground_state": {"method": "r²SCAN+U+rVV10", "program": "dft", "energy_above_hull_meV_per_atom": 0, "band_gap_eV": 3.85, "band_gap_with_spin_orbit_eV": 3.68, "magnetic_order": "antiferromagnetic"}, "notes_on_the_results": {"notes": ["With 2% less and more volume (steps of 0.02 in ln V), and the shape and atoms relaxed, in the same magnetic order, the pressure changes by +0.39 and −0.34 GPa, which is a bulk modulus of 18.2 GPa. Each 1% of volume changes a by 0.29% and c by 0.43%.", "The r²SCAN+U+rVV10 gap changes by −52 meV when squeezed and by +51 meV when stretched, so dE/d ln V is 2.56 eV and dE/dP is −141.1 meV per GPa.", "The least direct gap changes by −43 meV when squeezed and by +26 meV when stretched. Those make no single slope. The squeezed side alone gives a dE/d ln V of 2.14 eV and the stretched side 1.30, and neither counts as a result.", "The integral of the spin density's size, which is 0.43 μB per atom, changes by −0.46% when squeezed and by +0.45% when stretched, so d ln m/d ln V is 0.23.", "The remaining notes are on the crystal's structure and ground state.", "The crystal's relaxation began in space group P6_3/m with 28 atoms in the primitive cell, and ended within 0.03 Å of the higher symmetry of space group P6_3/mmc.", "The lowest calculated mixture of competing phases rests on the fitted energy of W, with which that metal's compounds are usually off by 0.1 eV for each of its atoms, and seldom by over 0.3. Alloys and other metal-rich compounds of W are left out in r²SCAN+U+rVV10, and one of them might lower the mixture.", "A U works against bonds between atoms of Mo or W, and favours moments in their place. In this crystal, atoms of Mo or W have moments, and their polyhedra share edges or faces. Not all such neighbours really bond. But if these do, their moments, their couplings and the gap may be false, and a form with shorter bonds may be more stable.", "The ground state's band edges weren't searched for again with spin–orbit coupling, so its gap with that may be too wide.", "The gap in r²SCAN+U+rVV10 may be too narrow, but a U on Mo or W can also open a gap in a crystal that is really a metal."]}, "run_times": {"this_property": ["r²SCAN+U+rVV10 relaxation in a fixed cell, 7 runs (56 atoms, 36 k-points, spin-polarised): from 61 s (1 step) to 3.5 min (4 steps) on 16 vCPUs (Intel Xeon), summing to 14 min.", "r²SCAN+U+rVV10 single point with band energies, 3 runs (56 atoms, 36 k-points, bands at 19 k-points, spin-polarised): 77 to 99 s each on 16 vCPUs (Intel Xeon), summing to 4.5 min.", "Together these used 5.0 vCPU-hours."]}}